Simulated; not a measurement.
{"formula": "Zr6FeZn2", "space_group": "P-62m", "property": "orbital make-up of the electronic states", "method": {"name": "r²SCAN, with Löwdin's projections of the states", "program": "our DFT code", "known_error": "In our tests on 61 crystals, our DFT code and VASP agreed within 0.05 eV on a centre and 1 point on a share nine times in ten, but another choice of orbitals often changes a share by 10 to 60% of itself, and typically moves a centre by 0.1 eV, or by 0.3 for an early metal's d and 0.7 for a metal's p."}, "notes": ["Our DFT code projects the states on free atoms' orbitals, made orthogonal by Löwdin's method, and our own script averages over energy, so counts and shares are approximate.", "A shell's centre is the mean energy of the middle 80% of its filled states, over all its element's atoms, and its marks are the means around their 10% and 90% points. Its count includes its share of the bonds, so a formally empty shell has one too.", "In our tests against measurement (in arXiv:1505.05245 and arXiv:2007.11150), r²SCAN put the d states of Zn and Cd 1.6 to 3.2 eV too high.", "Energies are from the Fermi level, and states are counted down to −12 eV, or −17 for Zr 4d and Zn 3d. A shell may have gaps between its marks, so its centre is a mean and needn't be a level. Weight in a distant band can pull a mark far out, and the centre too.", "Densities of states are of both spins, and are converged to about 5%, except beside narrow peaks and in dips. Those at the Fermi level are averaged over about 0.1 eV, so beside a steep edge they take in its tail.", "The rest of the states lies in shells that aren't named, such as most elements' outer s, or in no orbital, as between the atoms. Most metals' empty p shells aren't projected on, so their neighbours' counts and shares take in part of that weight.", "The remaining notes are on the crystal's structure and ground state.", "r²SCAN puts the magnetic metals Cr, Fe and Co too low in energy beside many of their compounds, so one that has been made can seem unstable, most of all where that element is among its competing phases.", "r²SCAN can give a metal moments that are too large, or that the real one lacks, and can choose the wrong order."], "caution": "The crystal's structure or ground state is in some doubt; see the notes after the results.", "structure": {"cell": {"a": 7.903, "c": 3.286}, "sites": [["Zr", "3f", 0.3974, 0, 0], ["Zr", "3g", 0.7497, 0, 0.5], ["Fe", "1a", 0, 0, 0], ["Zn", "2d", "1/3", "2/3", 0.5]], "relaxed_in": "r²SCAN", "starting_structure": "a calculated one from the Alexandria database"}, "values": {"filled_shells": {"Zr 4d": {"electrons_per_atom": 3.2, "centre_eV": -1.46, "lower_mark_eV": -3.5, "upper_mark_eV": -0.2}, "Fe 3d": {"electrons_per_atom": 6.9, "centre_eV": -1.98, "lower_mark_eV": -2.9, "upper_mark_eV": -0.7}, "Zn 3d": {"electrons_per_atom": 9.9, "centre_eV": -6.98, "lower_mark_eV": -7.1, "upper_mark_eV": -6.9}}, "states_at_the_fermi_level_per_eV_per_atom": 1.08, "mean_states_per_eV_per_atom_in_ranges_from_the_fermi_level": {"−1.5 to 0 eV": 1.18, "−0.3 to 0 eV": 1.25, "0 to 0.3 eV": 1.13, "0 to 1.5 eV": 0.84}, "shares_at_the_fermi_level_percent": {"Zr 4d": 71, "Fe 3d": 8, "Zn 3d": 1, "the rest": 20}, "states_at_the_fermi_level_per_eV_per_atom_of_its_element": {"Zr 4d": 1.15, "Fe 3d": 0.81, "Zn 3d": 0.027}}, "ground_state": {"method": "r²SCAN", "program": "our DFT code", "energy_above_hull_meV_per_atom": 52, "magnetic_order": "ferromagnetic", "kind_of_order_is_decided_in_this_method": false}, "notes_on_the_results": {"notes": ["Within 1.5 eV of the Fermi level the density of states, per eV and atom and averaged over about 0.1 eV, is highest (1.59) at −0.80 eV. It stays above half of that from −1.43 to −0.53 eV. Within 1.5 eV of the Fermi level it is lowest (0.62) at the lower end of that range.", "The remaining notes are on the crystal's structure and ground state.", "The magnetic order is undecided, since the lowest states are too close to rank with confidence."]}, "run_times": {"this_property": ["Our DFT code, r²SCAN single point with density of states (9 atoms, 275 k-points, 2,000-point k-mesh for the density of states, spin-polarised): 59 s on 16 vCPUs (AMD EPYC)."]}}